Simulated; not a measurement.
{"formula": "SrAc2H8", "space_group": "Immm", "property": "spin–orbit splittings at the band edges", "method": {"name": "r²SCAN with spin–orbit coupling", "program": "dft", "known_error": "In our tests on 11 semiconductors with no atom heavier than tellurium, r²SCAN's split-off energies were typically 5% under the measured ones (in Carrier and Wei, arXiv:cond-mat/0403409), while its gaps are usually too narrow, and its spin splittings have had only one test against measurement (Sakano et al., arXiv:1205.3005)."}, "notes": ["The bands, and so the gap, were made self-consistent with spin–orbit coupling, with no atom moved.", "The crystal has an inversion, which with time reversal keeps every level twofold, so no band's spins are split.", "Coordinates of k are in the reciprocal axes of the conventional cell.", "The remaining notes are on the crystal's structure and ground state.", "The gap in r²SCAN is typically 20 to 30% too narrow, by our tests."], "values": {"r²SCAN_gap_without_the_coupling_eV": 2.02, "r²SCAN_gap_with_the_coupling_eV": 2.02, "valence_top_at": "near k = (0, 0.21, 1)", "conduction_bottom_at": "near k = (0.4, 0, 1)", "valence_spin_splitting_meV": 0, "valence_spin_splitting_coefficient_α_eV_Å": 0, "conduction_spin_splitting_meV": 0, "conduction_spin_splitting_coefficient_α_eV_Å": 0}, "structure": {"cell": {"a": 4.189, "b": 5.681, "c": 12.507}, "sites": [["Sr", "2a", 0, 0, 0], ["Ac", "4i", 0, 0, 0.3229], ["H", "4h", 0, 0.2257, 0.5], ["H", "4j", 0.5, 0, 0.1858], ["H", "8l", 0, 0.2664, 0.1528]], "relaxed_in": "r²SCAN", "starting_structure": "a calculated one from the Alexandria database"}, "ground_state": {"method": "r²SCAN", "program": "dft", "energy_above_hull_meV_per_atom": 0, "magnetic_order": "none"}, "notes_on_the_results": {"notes": ["Without the coupling, neither edge is a threefold level that lies clear of the other bands, so no split-off energy is given."]}, "run_times": {"this_property": ["r²SCAN+SOC single point with band energies (11 atoms, 64 k-points, with a search for the band edges over many further k-points): 65 s on 16 vCPUs (AMD EPYC)."]}}